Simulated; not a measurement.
{"material": "Ni(001) on PtSi(111) (MnP structure)", "family": "metal films on ceramics with which they would react", "design": {"metal": "Ni(001)", "substrate": "PtSi(111)"}, "interface": "Ni(001) on PtSi(111) (MnP structure)", "metal_structure": "fcc", "model": "A clean film on a clean face, at 0 K. It is strained to a common cell with at least six of its atoms to a layer, and never to a smaller one or a multiple of that, even where the two lattices match, so it usually meets the face at many different sites. The work of adhesion is the work to part them, or twice the metal's surface energy if that is less. The contact angle follows from it by the Young–Dupré equation.", "method": "r²SCAN+rVV10 with PAW at 450 eV, in the DFT code. The learned potential PET-MAD searched for the face's reconstruction and the film's placing, and DFT relaxed the lowest that it found, with the ceramic's lower half held and the film's outer layers rigid. There is no dipole correction. Each material's crystal and surface energy, and an insulator's band edges, were calculated once beforehand, and aren't among this design's timed runs.", "check_against_measurements": {"summary": "This method failed its check. On 45 pairs that would react, changes in the work of adhesion were 1.3 J/m² from those of liquid drops, mostly read at second hand, where 0.45 was allowed and predicting none gives 0.94. Under half of the large changes had the right sign. The drops' works were divided by 0.78, for temperature. A real drop lies on the products of its reaction, while this film lies on the unreacted crystal. The angle was not scored, and the height and any barrier are unchecked.", "properties": {}}, "known_limit": "The work to part is the strained film's, while the metal's surface energy is the unstrained one. The contact angle, the cap on the work of adhesion and any interface energy therefore mix the two, and may be biased where the strain changes the film's area by over 5%, as it does in this cell. The size of that bias wasn't calculated.", "warnings": ["The pair was screened for reactions by a potential with no spin, which can miss this metal's."], "work_of_adhesion_J_per_m2": 3.69, "work_to_part_J_per_m2": 3.69, "work_to_part_before_sides_relax_J_per_m2": 4.32, "work_to_part_by_PET_MAD_J_per_m2": 3.3, "given_back_as_sides_relax_J_per_m2": {"film": 0.21, "ceramic": 0.43}, "contact_angle_degrees": 75, "metal_surface_energy_J_per_m2": 2.91, "ceramic_surface_energy_mean_of_both_faces_J_per_m2": 1.62, "first_layer_above_highest_ceramic_atom_angstrom": 1.7, "first_layer_to_nearest_ceramic_atom": {"Ni–Pt": {"least_angstrom": 2.39, "mean_angstrom": 2.74, "film_atoms": 16, "film_atoms_near_the_least": 11, "near_means_within_angstrom": 0.35}, "Ni–Si": {"least_angstrom": 2.2, "mean_angstrom": 2.41, "film_atoms": 16, "film_atoms_near_the_least": 12, "near_means_within_angstrom": 0.35}}, "in_the_top_angstrom_of_a_cell_of_the_bare_face": "3 Pt and 3 Si", "area_angstrom2": 88.7, "film_principal_strains": [-0.0189, -0.0593], "angle_as_laid_between_film_shortest_in_plane_bond_and_face_shortest_repeat_degrees": 43.8, "k_mesh": [4, 2, 1], "crystals": ["PtSi is indexed in Pnma, with a = 5.602 Å, b = 3.598 Å, c = 5.934 Å, as DFT relaxed it. It started from the Crystallography Open Database's entry 2106969, which PET-MAD relaxed first."], "structure_relaxed_by_PET_MAD": {"cell_angstrom": [[6.658, 0.0, 0.0], [2.769, 13.324, 0.0], [0.0, 0.0, 27.587]], "elements": ["Pt", "Pt", "Si", "Si", "Pt", "Pt", "Si", "Si", "Si", "Si", "Pt", "Pt", "Si", "Si", "Pt", "Pt", "Pt", "Pt", "Si", "Si", "Pt", "Pt", "Si", "Si", "Si", "Si", "Pt", "Pt", "Si", "Si", "Pt", "Pt", "Pt", "Pt", "Si", "Si", "Pt", "Pt", "Si", "Si", "Si", "Si", "Pt", "Pt", "Si", "Si", "Pt", "Pt", "Pt", "Pt", "Si", "Si", "Pt", "Pt", "Si", "Si", "Si", "Si", "Pt", "Pt", "Si", "Si", "Pt", "Pt", "Ni", "Ni", "Ni", "Ni", "Ni", "Ni", "Ni", "Ni", "Ni", "Ni", "Ni", "Ni", "Ni", "Ni", "Ni", "Ni", "Ni", "Ni", "Ni", "Ni", "Ni", "Ni", "Ni", "Ni", "Ni", "Ni", "Ni", "Ni", "Ni", "Ni", "Ni", "Ni", "Ni", "Ni", "Ni", "Ni", "Ni", "Ni", "Ni", "Ni", "Ni", "Ni", "Ni", "Ni", "Ni", "Ni", "Ni", "Ni", "Ni", "Ni", "Ni", "Ni", "Ni", "Ni", "Ni", "Ni", "Ni", "Ni", "Ni", "Ni", "Ni", "Ni", "Ni", "Ni"], "positions_angstrom": [[6.367, 6.49, 5.5], [4.423, 13.152, 5.5], [4.056, 5.944, 5.728], [8.77, 12.606, 5.728], [4.206, 0.935, 6.179], [2.261, 7.597, 6.179], [5.86, 2.681, 6.113], [3.916, 9.343, 6.113], [1.598, 2.088, 5.836], [6.312, 8.749, 5.836], [3.238, 3.707, 6.345], [7.952, 10.369, 6.345], [1.461, 5.281, 6.524], [6.174, 11.943, 6.524], [5.624, 4.694, 7.447], [3.679, 11.356, 7.447], [6.607, 0.835, 7.76], [4.662, 7.497, 7.76], [4.127, 0.504, 8.471], [2.183, 7.166, 8.471], [2.303, 2.1, 8.751], [7.017, 8.762, 8.751], [3.786, 3.994, 8.802], [8.5, 10.656, 8.802], [6.461, 2.941, 8.902], [4.517, 9.603, 8.902], [1.311, 4.856, 9.015], [6.024, 11.518, 9.015], [6.176, 6.468, 9.291], [4.232, 13.13, 9.291], [3.64, 6.087, 10.049], [8.354, 12.748, 10.049], [4.625, 2.132, 10.419], [2.674, 8.813, 10.462], [2.201, 1.707, 11.192], [6.877, 8.451, 11.233], [7.04, 3.379, 11.297], [5.058, 10.037, 11.358], [1.885, 5.293, 11.513], [6.579, 11.946, 11.632], [4.541, 4.284, 11.498], [2.63, 10.893, 11.737], [5.994, 6.154, 11.622], [4.092, 12.784, 11.651], [6.138, 1.056, 11.965], [4.208, 7.809, 12.091], [3.506, 0.567, 13.004], [1.549, 7.187, 12.841], [2.791, 3.512, 12.836], [7.431, 10.175, 13.06], [6.766, 3.109, 13.668], [4.627, 9.707, 15.054], [5.07, 4.716, 13.958], [3.149, 11.474, 14.158], [4.764, 13.053, 14.938], [6.957, 5.866, 14.688], [2.7, 5.294, 14.602], [7.389, 12.213, 14.622], [5.98, 0.907, 14.317], [3.803, 7.443, 14.38], [4.29, 2.578, 14.925], [2.007, 9.079, 14.882], [1.802, 2.164, 14.889], [6.456, 8.189, 14.796], [11.628, 4.322, 16.558], [8.083, 4.522, 16.306], [6.42, 6.155, 16.787], [9.881, 6.036, 16.693], [8.108, 7.778, 16.75], [6.225, 9.66, 16.782], [11.437, 7.78, 16.782], [9.778, 9.395, 16.779], [8.102, 10.949, 16.436], [11.089, 11.33, 16.601], [9.316, 12.933, 16.544], [7.609, 14.531, 16.703], [13.022, 12.572, 16.573], [11.237, 14.196, 16.916], [6.698, 2.618, 16.7], [9.829, 2.868, 16.854], [4.957, 2.798, 18.525], [8.246, 2.775, 18.556], [6.57, 4.418, 18.45], [9.852, 4.456, 18.533], [8.144, 6.08, 18.494], [6.405, 7.796, 18.553], [11.479, 6.064, 18.54], [9.749, 7.742, 18.54], [8.002, 9.457, 18.517], [11.315, 9.477, 18.584], [9.556, 11.139, 18.483], [7.851, 12.749, 18.491], [12.932, 11.122, 18.545], [11.198, 12.71, 18.612], [9.432, 14.396, 18.532], [12.809, 14.409, 18.594], [11.537, 4.433, 20.353], [8.208, 4.433, 20.353], [6.473, 6.098, 20.353], [9.802, 6.098, 20.353], [8.068, 7.764, 20.353], [6.333, 9.429, 20.353], [11.397, 7.764, 20.353], [9.662, 9.429, 20.353], [7.928, 11.095, 20.353], [11.257, 11.095, 20.353], [9.522, 12.76, 20.353], [7.788, 14.426, 20.353], [12.851, 12.76, 20.353], [11.117, 14.426, 20.353], [6.613, 2.767, 20.353], [9.942, 2.767, 20.353], [4.949, 2.767, 22.087], [8.278, 2.767, 22.087], [6.543, 4.433, 22.087], [9.872, 4.433, 22.087], [8.138, 6.098, 22.087], [6.403, 7.764, 22.087], [11.467, 6.098, 22.087], [9.732, 7.764, 22.087], [7.998, 9.429, 22.087], [11.327, 9.429, 22.087], [9.592, 11.095, 22.087], [7.858, 12.76, 22.087], [12.921, 11.095, 22.087], [11.187, 12.76, 22.087], [9.452, 14.426, 22.087], [12.781, 14.426, 22.087]]}, "structure_relaxed_by_DFT": {"cell_angstrom": [[6.658, 0.0, 0.0], [2.769, 13.324, 0.0], [0.0, 0.0, 27.587]], "elements": ["Pt", "Pt", "Si", "Si", "Pt", "Pt", "Si", "Si", "Si", "Si", "Pt", "Pt", "Si", "Si", "Pt", "Pt", "Pt", "Pt", "Si", "Si", "Pt", "Pt", "Si", "Si", "Si", "Si", "Pt", "Pt", "Si", "Si", "Pt", "Pt", "Pt", "Pt", "Si", "Si", "Pt", "Pt", "Si", "Si", "Si", "Si", "Pt", "Pt", "Si", "Si", "Pt", "Pt", "Pt", "Pt", "Si", "Si", "Pt", "Pt", "Si", "Si", "Si", "Si", "Pt", "Pt", "Si", "Si", "Pt", "Pt", "Ni", "Ni", "Ni", "Ni", "Ni", "Ni", "Ni", "Ni", "Ni", "Ni", "Ni", "Ni", "Ni", "Ni", "Ni", "Ni", "Ni", "Ni", "Ni", "Ni", "Ni", "Ni", "Ni", "Ni", "Ni", "Ni", "Ni", "Ni", "Ni", "Ni", "Ni", "Ni", "Ni", "Ni", "Ni", "Ni", "Ni", "Ni", "Ni", "Ni", "Ni", "Ni", "Ni", "Ni", "Ni", "Ni", "Ni", "Ni", "Ni", "Ni", "Ni", "Ni", "Ni", "Ni", "Ni", "Ni", "Ni", "Ni", "Ni", "Ni", "Ni", "Ni", "Ni", "Ni"], "positions_angstrom": [[6.367, 6.49, 5.5], [4.423, 13.152, 5.5], [4.056, 5.944, 5.728], [8.77, 12.606, 5.728], [4.206, 0.935, 6.179], [2.261, 7.597, 6.179], [5.86, 2.681, 6.113], [3.916, 9.343, 6.113], [1.598, 2.088, 5.836], [6.312, 8.749, 5.836], [3.238, 3.707, 6.345], [7.952, 10.369, 6.345], [1.461, 5.281, 6.524], [6.174, 11.943, 6.524], [5.624, 4.694, 7.447], [3.679, 11.356, 7.447], [6.607, 0.835, 7.76], [4.662, 7.497, 7.76], [4.127, 0.504, 8.471], [2.183, 7.166, 8.471], [2.303, 2.1, 8.751], [7.017, 8.762, 8.751], [3.786, 3.994, 8.802], [8.5, 10.656, 8.802], [6.461, 2.941, 8.902], [4.517, 9.603, 8.902], [1.311, 4.856, 9.015], [6.024, 11.518, 9.015], [6.176, 6.468, 9.291], [4.232, 13.13, 9.291], [3.64, 6.087, 10.049], [8.354, 12.748, 10.049], [4.64, 2.139, 10.387], [2.692, 8.83, 10.422], [2.182, 1.725, 11.171], [6.85, 8.48, 11.192], [7.01, 3.402, 11.307], [5.035, 10.06, 11.366], [1.866, 5.301, 11.492], [6.559, 11.969, 11.622], [4.545, 4.286, 11.488], [2.603, 10.896, 11.71], [5.968, 6.185, 11.619], [4.079, 12.782, 11.643], [6.12, 1.05, 11.938], [4.183, 7.815, 12.072], [3.49, 0.624, 12.968], [1.559, 7.249, 12.758], [2.782, 3.517, 12.797], [7.416, 10.176, 13.016], [6.734, 3.1, 13.666], [4.62, 9.69, 14.936], [5.063, 4.729, 13.948], [3.131, 11.461, 14.154], [4.722, 13.079, 14.873], [6.97, 5.878, 14.636], [2.685, 5.304, 14.51], [7.366, 12.214, 14.565], [5.98, 0.871, 14.293], [3.781, 7.434, 14.354], [4.271, 2.546, 14.828], [2.003, 9.068, 14.793], [1.788, 2.175, 14.869], [6.444, 8.185, 14.727], [11.604, 4.335, 16.538], [8.122, 4.51, 16.253], [6.443, 6.137, 16.76], [9.866, 6.068, 16.648], [8.096, 7.788, 16.704], [6.238, 9.615, 16.734], [11.452, 7.781, 16.725], [9.762, 9.397, 16.703], [8.067, 10.964, 16.419], [11.132, 11.274, 16.538], [9.357, 12.89, 16.54], [7.645, 14.5, 16.679], [12.984, 12.614, 16.527], [11.209, 14.229, 16.892], [6.675, 2.646, 16.672], [9.88, 2.81, 16.819], [4.967, 2.786, 18.478], [8.256, 2.788, 18.494], [6.571, 4.424, 18.408], [9.862, 4.456, 18.468], [8.152, 6.086, 18.451], [6.4, 7.794, 18.502], [11.479, 6.07, 18.493], [9.756, 7.748, 18.472], [8.011, 9.447, 18.474], [11.318, 9.474, 18.522], [9.567, 11.135, 18.424], [7.851, 12.751, 18.455], [12.941, 11.11, 18.481], [11.209, 12.702, 18.556], [9.446, 14.398, 18.491], [12.809, 14.405, 18.542], [11.543, 4.434, 20.305], [8.214, 4.434, 20.305], [6.48, 6.1, 20.305], [9.809, 6.1, 20.305], [8.074, 7.765, 20.305], [6.339, 9.43, 20.305], [11.403, 7.765, 20.305], [9.669, 9.43, 20.305], [7.934, 11.096, 20.305], [11.263, 11.096, 20.305], [9.528, 12.761, 20.305], [7.794, 14.427, 20.305], [12.858, 12.761, 20.305], [11.123, 14.427, 20.305], [6.62, 2.768, 20.305], [9.949, 2.768, 20.305], [4.955, 2.768, 22.038], [8.284, 2.768, 22.038], [6.55, 4.434, 22.038], [9.879, 4.434, 22.038], [8.144, 6.099, 22.038], [6.41, 7.765, 22.038], [11.473, 6.099, 22.038], [9.739, 7.765, 22.038], [8.004, 9.43, 22.038], [11.333, 9.43, 22.038], [9.599, 11.096, 22.038], [7.864, 12.761, 22.038], [12.928, 11.096, 22.038], [11.193, 12.761, 22.038], [9.458, 14.427, 22.038], [12.788, 14.427, 22.038]]}, "notes_on_the_results": {"warnings": ["The ceramic itself would cleave for less than the work of adhesion, at 3.25 J/m².", "By PET-MAD's energies of known phases, these two would react, by 0.23 eV an atom. This is their contact before any new phase has grown."]}, "run_times": ["search of a film's placings with PET-MAD (128 atoms): 159 s on 16 vCPUs (AMD EPYC).", "r²SCAN+rVV10 relaxation of a slab (128 atoms): 457 s on 60 vCPUs (AMD EPYC).", "r²SCAN+rVV10 relaxation of a slab, 4 runs (64 atoms): 69 to 3,704 s each on 16 vCPUs (AMD EPYC, Intel Xeon)."]}